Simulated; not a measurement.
{"formula": "Ca3Mg2Pt3", "space_group": "P6_3/mcm", "property": "orbital make-up of the electronic states", "method": {"name": "r²SCAN, with Löwdin's projections of the states", "program": "our DFT code", "known_error": "In our tests on 61 crystals, our DFT code and VASP agreed within 0.05 eV on a centre and 1 point on a share nine times in ten, but another choice of orbitals often changes a share by 10 to 60% of itself, and typically moves a centre by 0.1 eV, or by 0.3 for an early metal's d and 0.7 for a metal's p."}, "notes": ["Our DFT code projects the states on free atoms' orbitals, made orthogonal by Löwdin's method, and our own script averages over energy, so counts and shares are approximate.", "A shell's centre is the mean energy of the middle 80% of its filled states, over all its element's atoms, and its marks are the means around their 10% and 90% points. Its count includes its share of the bonds, so a formally empty shell has one too.", "Energies are from the Fermi level, and states are counted down to −12 eV. A shell may have gaps between its marks, so its centre is a mean and needn't be a level. Weight in a distant band can pull a mark far out, and the centre too.", "Densities of states are of both spins, and are converged to about 5%, except beside narrow peaks and in dips. Those at the Fermi level are averaged over about 0.1 eV, so beside a steep edge they take in its tail.", "The empty d shell of Ca is projected on for the shares, and not for the counts.", "The d shell of Ca is wide enough to take in part of the neighbours' states, so its weight at the Fermi level can be too high.", "These states are calculated without spin–orbit coupling, which would split Pt 5d."], "caution": "Some of these results are doubtful; see the notes after them.", "values": {"filled_shells": {"Pt 5d": {"electrons_per_atom": 9.5, "centre_eV": -2.86, "lower_mark_eV": -3.6, "upper_mark_eV": -2.0}}, "states_at_the_fermi_level_per_eV_per_atom": 0.31, "mean_states_per_eV_per_atom_in_ranges_from_the_fermi_level": {"−1.5 to 0 eV": 0.32, "−0.3 to 0 eV": 0.37, "0 to 0.3 eV": 0.33, "0 to 1.5 eV": 0.48}, "shares_at_the_fermi_level_percent": {"Ca 3d": 29, "Pt 5d": 14, "the rest": 57}, "states_at_the_fermi_level_per_eV_per_atom_of_its_element": {"Ca 3d": 0.24, "Pt 5d": 0.12}}, "structure": {"cell": {"a": 8.309, "c": 5.817}, "sites": [["Ca", "6g", 0.2682, 0, 0.25], ["Mg", "4d", "1/3", "2/3", 0], ["Pt", "6g", 0.6021, 0, 0.25]], "relaxed_in": "r²SCAN", "starting_structure": "a calculated one from the Alexandria database"}, "ground_state": {"method": "r²SCAN", "program": "our DFT code", "energy_above_hull_meV_per_atom": 86, "magnetic_order": "none"}, "notes_on_the_results": {"notes": ["Within 1.5 eV of the Fermi level the density of states, per eV and atom and averaged over about 0.1 eV, is highest (0.74) at +1.45 eV. Within 1.5 eV of the Fermi level it is lowest (0.20) at −1.15 eV.", "The rest of the states lies in shells that aren't named, such as most elements' outer s, or in no orbital, as between the atoms. At the Fermi level it is so large that the named shells are a poor description. Most metals' empty p shells aren't projected on, so their neighbours' counts and shares take in part of that weight."]}, "run_times": {"this_property": ["Our DFT code, r²SCAN single point with density of states, 2 runs (16 atoms, 150 k-points, 972-point k-mesh for the density of states): 15 to 37 s each on 16 vCPUs.", "Of these, the runs added for the analysis of the shells (methods run: r²SCAN) used 9.9 vCPU-minutes.", "Of these, the runs added for the analysis of the Fermi level (methods run: r²SCAN) used 4.0 vCPU-minutes.", "A calculation may also rest on runs that weren't added for it."]}}